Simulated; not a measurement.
{"material": "amorphous Si₇₉Al₂₁ oxynitride with 21% N", "nominal_atomic_percent": {"Al": 7.74, "N": 13.26, "O": 49.9, "Si": 29.1}, "how_its_cells_were_made": "The learned potential PET-MAD-S 1.6 cooled 6 melts of about 100 atoms (starting temperature 3900 to 4400 K) at 86 to 96 K/ps, with its pressure corrected to DFT's, to 45% of their starting temperature, and then to 300 K in a few ps. VASP, in r²SCAN+rVV10 without spin, then relaxed each glass's atoms and volume at 0 K. Springs kept the hot anions from pairing. So fast a quench leaves more disorder than a real glass has, and the composition may really crystallise or unmix.", "cell": "Number 3 of 6. One cell's values scatter about the glass's.", "atoms_in_the_cell": {"Al": 8, "N": 12, "O": 48, "Si": 27}, "structure": {"method": "A learned potential's quench, last relaxed in r²SCAN+rVV10 by our DFT code.", "cubic_cell_side_angstrom": 10.654, "positions_angstrom": {"Al": [[6.81, 0.76, 1.84], [4.45, 9.98, 1.44], [4.19, 6.96, 10.41], [1.01, 5.67, 10.02], [2.14, 8.88, 0.55], [10.64, 3.16, 8.9], [2.07, 6.13, 2.25], [6.09, 3.97, 6.46]], "N": [[7.12, 3.11, 7.78], [8.69, 8.64, 6.83], [8.66, 8.36, 9.61], [5.01, 5.5, 0.57], [0.31, 5.78, 2.45], [0.12, 6.28, 8.51], [1.28, 1.97, 8.68], [3.55, 3.11, 10.53], [1.04, 8.18, 1.92], [6.79, 4.21, 4.79], [2.54, 6.07, 0.32], [9.75, 3.98, 7.51]], "O": [[7.56, 2.07, 0.95], [5.33, 2.49, 5.52], [0.98, 3.93, 10.14], [0.29, 3.64, 4.16], [10.15, 6.47, 0.14], [6.01, 0.62, 7.09], [1.26, 2.03, 6.0], [8.95, 7.97, 1.77], [7.47, 6.86, 5.14], [3.59, 1.7, 7.1], [5.97, 7.91, 7.0], [5.1, 0.93, 1.03], [8.83, 5.22, 3.59], [5.23, 5.33, 7.01], [1.21, 1.6, 0.82], [0.76, 8.35, 6.91], [2.06, 10.4, 7.35], [6.89, 1.57, 3.46], [10.33, 8.57, 4.45], [2.95, 6.46, 3.67], [9.67, 3.42, 1.85], [4.5, 0.04, 5.05], [7.44, 9.99, 0.93], [6.49, 6.07, 2.82], [4.75, 8.2, 4.21], [7.65, 4.77, 0.86], [2.67, 1.82, 2.99], [10.33, 10.14, 8.4], [5.79, 1.64, 9.42], [3.5, 7.21, 6.21], [10.04, 6.39, 5.93], [8.14, 5.68, 8.9], [2.87, 3.7, 4.71], [1.34, 4.72, 6.45], [8.99, 3.3, 9.83], [7.97, 0.3, 8.56], [5.62, 10.02, 2.73], [1.61, 8.84, 9.57], [6.77, 7.35, 0.55], [2.24, 8.86, 4.37], [3.22, 0.83, 9.94], [0.68, 10.65, 3.07], [4.23, 7.1, 8.72], [2.84, 4.35, 2.13], [2.71, 10.27, 1.62], [3.95, 8.52, 0.57], [4.92, 3.2, 3.03], [6.88, 9.43, 5.01]], "Si": [[1.39, 3.52, 5.35], [2.0, 1.36, 7.3], [0.9, 9.06, 3.48], [3.3, 7.64, 4.67], [2.09, 2.15, 10.16], [10.11, 4.47, 3.03], [6.15, 2.84, 4.06], [9.33, 6.77, 9.3], [5.47, 9.62, 4.29], [4.77, 1.11, 6.21], [6.5, 5.87, 1.22], [10.63, 5.38, 7.06], [1.09, 9.38, 8.13], [3.34, 3.26, 3.25], [7.22, 8.19, 6.02], [7.37, 5.62, 4.11], [3.58, 4.64, 0.62], [8.44, 3.35, 0.8], [7.94, 8.52, 0.57], [8.34, 4.09, 8.43], [10.33, 7.12, 1.68], [8.82, 9.56, 8.34], [4.73, 6.84, 7.24], [4.53, 1.7, 10.35], [6.83, 1.44, 8.22], [1.73, 0.84, 2.14], [10.13, 8.02, 6.0]]}}, "density": {"method": "The volume that VASP's r²SCAN+rVV10 gave after the learned potential's quench.", "known_error": "It was 4% from the measured density (root mean square) in 45 oxide glasses and dense films.", "g_per_cm3": 2.62}, "thermal_conductivity": {"method": "Calculated by the harmonic theory of Allen and Feldman, in r²SCAN+rVV10 without spin, by our plane-wave PAW DFT code. That relaxed the cell's atoms again at its volume, to 0.003 eV/Å, and found its force constants by perturbation theory, at 500 eV and Γ. They were interpolated to 4×4×4 wavevectors, with the long-ranged forces of the Born charges. A mode's diffusivity sums its couplings to the others by the heat flux, and we gave that sum's delta function a Gaussian's standard deviation of 1.7 meV, which is four spacings of the lower half of the modes. The modes have Bose–Einstein statistics, and the structure is frozen at every temperature. Anharmonicity, the long free paths of sound waves, any electrons' heat and a film's interfaces are left out.", "known_error": "It usually reads low, and it failed its check on films. For about 55 bulk oxide glasses at room temperature, it gave a median 0.8 of the measured value, and 0.65 to 1.1 for eight in ten. About a quarter of those were measured as diffusivities, which we multiplied by our own heat capacities. For 19 oxide and nitride films the median was 0.8 too, but that range was 0.5 to 1.6, and it predicted the changes between one laboratory's films no better than assuming none. In–Zn and In–Ga–Zn oxides read 0.45 to 0.75, and no oxide of Hf or Zr could be checked. Other temperatures are nearly unchecked, and the cold values can be much lower still, as Si₃N₄'s was at 100 K.", "at_300_k_w_per_m_k": 1.1, "along_x_y_and_z_at_300_k_w_per_m_k": [1.03, 1.17, 1.1], "by_temperature_w_per_m_k": {"100 K": 0.484, "150 K": 0.714, "200 K": 0.882, "250 K": 1.01, "300 K": 1.1, "400 K": 1.23, "500 K": 1.31, "600 K": 1.36}}, "dielectric_response": {"method": "Perturbation theory in r²SCAN+rVV10 by our DFT code, on a shifted 2×2×2 mesh, with the ions' part from the harmonic modes at Γ. One soft mode can dominate that part in a cell.", "known_error": "These weren't themselves checked against measurements. In 356 oxide cells both constants were a median 2% above those of a method in VASP, whose static constant erred by about 25% against measured oxides. That one was 1.6 to 1.8 times too high for five of nine films with much La or Zr, and only 0.4 to 0.6 of the four highest measured constants, those of Nb₂O₅, SrTa₂O₆, LaLuO₃ and a bismuth borate.", "electronic_dielectric_constant": 2.64, "static_dielectric_constant": 5.71, "mean_born_charges_e": {"Al": 2.65, "N": -2.05, "O": -1.75, "Si": 3.24}}, "run_times": ["r²SCAN+rVV10 relaxation, perturbation theory with a field and Allen–Feldman sums in our DFT code (95 atoms): 264 s on 16 vCPUs (AMD EPYC)."]}